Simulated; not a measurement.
{"formula": "CsCeS2F", "space_group": "P2_1/m", "property": "band gap", "method": {"name": "HSE06, without phonons or spin–orbit coupling, but for the values that name the coupling", "program": "dft", "known_error": "In our three tests on gaps that end in an empty f level, HSE06 without spin–orbit coupling lay 0 to 1.1 eV above the measured optical gap."}, "notes": ["HSE06's band edges were sought on its k-mesh, at points where the ground state's bands lie at or near their edges, and where its own levels pointed to a narrower gap. So a place that symmetry doesn't fix is usually taken from those bands, and is only rough.", "Coordinates of k are in the reciprocal axes of the conventional cell."], "structure": {"cell": {"a": 8.186, "b": 4.132, "c": 9.173, "beta": 106.51}, "sites": [["Cs", "2e", 0.2055, 0.25, 0.3073], ["Ce", "2e", 0.3223, 0.25, 0.8264], ["S", "2e", 0.6618, 0.25, 0.3561], ["S", "2e", 0.6716, 0.25, 0.9695], ["F", "2e", 0.0512, 0.25, 0.7681]], "relaxed_in": "r²SCAN+rVV10", "starting_structure": "a calculated one from the Alexandria database"}, "values": {"band_gap_eV": 2.41, "gap_type": "indirect", "valence_top_at": "Γ", "conduction_bottom_at": "zone-boundary point k = (0, 0.5, 0.5)", "least_direct_gap_eV": 2.59, "least_direct_gap_at": "near k = (0.19, 0.26, −0.49)", "band_gap_with_spin_orbit_eV": 2.32}, "ground_state": {"method": "r²SCAN+rVV10", "program": "dft", "energy_above_hull_meV_per_atom": 56, "band_gap_eV": 1.47, "magnetic_order": "none"}, "notes_on_the_results": {"notes": ["The gap with spin–orbit coupling is HSE06's, less the 0.09 eV that the coupling takes from the gap in r²SCAN on this structure."]}, "run_times": {"this_property": ["HSE06 single point with band energies (10 atoms, 48 k-points, bands at 6 k-points): 3.6 min on 16 vCPUs (AMD EPYC).", "r²SCAN single point, 2 runs (10 atoms): 8 s (36 k-points) and 21 s (144 k-points) on 4 vCPUs.", "r²SCAN single point with band energies (10 atoms, 36 k-points, bands at 92 k-points): 6 s on 16 vCPUs (AMD EPYC).", "r²SCAN single point with band energies (10 atoms, 36 k-points, bands at 23 k-points): 14 s on 4 vCPUs (AMD EPYC).", "r²SCAN+SOC single point with band energies (10 atoms, 36 k-points, with a search for the band edges over many further k-points): 9 s on 16 vCPUs (AMD EPYC).", "Together these used 65 vCPU-minutes.", "Of these, the runs added for a study of the band edges with spin–orbit coupling (methods run: r²SCAN, r²SCAN+SOC) used 6.9 vCPU-minutes.", "A calculation may also rest on runs that weren't added for it."]}}